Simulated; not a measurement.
{"formula": "PdCu9Au2", "space_group": "P4/mmm", "property": "Bader charges", "method": {"name": "r²SCAN, with Bader's analysis of the density", "program": "our DFT code", "known_error": "In our tests on over 100 crystals, our DFT code's and VASP's mean charges of an element differed by 0.01 e in the median, and by about 0.3 e at most, in perchlorates, where our DFT code's match a calculation with all the electrons."}, "notes": ["Sites are numbered by element in the order of the structure's list, and are given only where an element's atoms differ by 0.05 e or more.", "A Bader charge is not an oxidation state: in a salt it's usually smaller, and in an alloy it also counts how the atoms share the space.", "Our own script averages the atoms' charges, and gives any maximum of the density on a bond between two like atoms of a non-metal or metalloid to those atoms.", "Electrons between the atoms, as in an electride, count as an atom's unless the density has a maximum there.", "The values leave out spin–orbit coupling."], "values": {"mean_charges_e": {"Pd": -0.4, "Cu": 0.17, "Au": -0.58}, "charges_of_unlike_sites_e": {"Cu1": 0.11, "Cu2": 0.19, "Cu3": 0.2, "Cu4": 0.16}, "mean_basin_volumes_Å3": {"Pd": 15.7, "Cu": 11.3, "Au": 18.0}}, "structure": {"cell": {"a": 3.715, "c": 11.125}, "sites": [["Pd", "1a", 0, 0, 0], ["Cu", "1c", 0.5, 0.5, 0], ["Cu", "2e", 0, 0.5, 0.5], ["Cu", "2h", 0.5, 0.5, 0.3303], ["Cu", "4i", 0, 0.5, 0.1622], ["Au", "2g", 0, 0, 0.3311]], "relaxed_in": "r²SCAN", "starting_structure": "a calculated one from the Alexandria database"}, "ground_state": {"method": "r²SCAN", "program": "our DFT code", "energy_above_hull_meV_per_atom": 0, "magnetic_order": "none"}, "run_times": {"this_property": ["Our DFT code, r²SCAN single point with Bader charges (12 atoms, 588 k-points): 50 s on 4 vCPUs (AMD EPYC)."]}}